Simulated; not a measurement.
{"series": "MoO2I2* → MoOI2* + O* on Mo(110)", "what_changes": "the layer that covers the face", "about": "These values are gathered from the members' own records, and the series may have further members that aren't given here. A pair of members is compared in the methods that have both. The methods disagree on it if two put it in opposite orders, each by more than any stated margin, and it's otherwise too close to tell if one is within that margin. Signs are counted likewise. A percentage is null where the mean size is within the margin. Agreement between methods doesn't show that they're right.", "quantities": [{"quantity": "the top above the free molecule, in eV", "methods_and_checks": ["Plane-wave PAW DFT. rev-vdW-DF2 made the structures and vibrations, from starts that learned potentials proposed, and r²SCAN+rVV10, optB88-vdW and RPBE are single points on those structures. optB88-vdW is close kin to rev-vdW-DF2, so their agreement shows little. RPBE has no dispersion, so it binds large fragments too weakly, to the slab and to each other. A star marks what is adsorbed. Energies are electronic, with no zero-point energy unless they say so. PET-MAD ran with D3 dispersion. A covered cell keeps its whole layer, and no barrier to getting through that is counted. Against 15 barriers of small molecules on Ru, Rh, Ir and NiAl, derived from measurements (three are those of functionals that match molecular beams, one of them RPBE), the mean absolute error was 0.41 eV (46% of the mean size) in rev-vdW-DF2, 0.50 (55%) in r²SCAN+rVV10, 0.35 (39%) in optB88-vdW and 0.16 (18%) in RPBE. On average rev-vdW-DF2 put the 7 from the gas 0.56 eV (77%) too low, the 5 splittings on the surface 0.29 eV (31%) too low and the 3 recombinations 0.28 eV (22%) too high. In rev-vdW-DF2, 29 differences between them of over 0.2 eV (0.87 on average) were 58% off, and 86% had the right sign. So rev-vdW-DF2 missed our pass mark (0.2 eV and 25%, with differences under 50% off and 85% right in sign). RPBE met it. Trends between faces are barely tested. No measured case had a halogen, a precursor or a large ligand, or was on Mo or a silicide. That check is of clean faces. Among spectators only two values were checked, water's binding among O on Ru and CO's barrier to burning among O on Rh (with 0.44 of a layer, against the measured 0.5), and the mean absolute error was 0.18 eV (20% of the mean size) in rev-vdW-DF2, 0.33 (37%) in r²SCAN+rVV10, 0.18 (21%) in optB88-vdW and 0.27 (30%) in RPBE. These are too few for a pass."], "members": [{"member": "none", "rev-vdW-DF2": -5.86, "r²SCAN+rVV10": -6.55, "optB88-vdW": -5.74, "RPBE": -3.64}, {"member": "C2H5*, 4 in the cell, or 3.6 a nm²", "note": "Its own record lists doubts. ", "rev-vdW-DF2": -4.49, "r²SCAN+rVV10": -5.12, "optB88-vdW": -4.6, "RPBE": -1.97}, {"member": "I*, 6 in the cell, or 5.3 a nm²", "note": "Its own record lists doubts. ", "rev-vdW-DF2": -2.19, "r²SCAN+rVV10": -2.62, "optB88-vdW": -2.09, "RPBE": 0.65}, {"member": "CH3*, 8 in the cell, or 7.1 a nm²", "note": "Its own record lists doubts.", "r²SCAN+rVV10": -3.31, "optB88-vdW": -2.68, "RPBE": 0.09}, {"member": "CO*, 12 in the cell, or 10.7 a nm²", "note": "Its own record lists doubts.", "rev-vdW-DF2": -1.04, "r²SCAN+rVV10": -1.65, "optB88-vdW": -0.65, "RPBE": 2.81}, {"member": "H*, 12 in the cell, or 10.7 a nm²", "note": "Its own record lists doubts.", "rev-vdW-DF2": -4.31, "r²SCAN+rVV10": -4.86, "optB88-vdW": -4.25, "RPBE": -2.06}, {"member": "NH*, 12 in the cell, or 10.7 a nm²", "note": "Its own record lists doubts. ", "rev-vdW-DF2": -2.66, "r²SCAN+rVV10": -3.15, "optB88-vdW": -2.68, "RPBE": -0.31}, {"member": "O*, 12 in the cell, or 10.7 a nm²", "note": "Its own record lists doubts. ", "rev-vdW-DF2": -2.76, "r²SCAN+rVV10": -3.24, "optB88-vdW": -2.73, "RPBE": -0.46}, {"member": "Si*, 12 in the cell, or 10.7 a nm²", "note": "The reactants are still whole on both sides of this saddle, so it only changes how they're bound. Its own record lists doubts. ", "rev-vdW-DF2": -3.32, "r²SCAN+rVV10": -4.03, "optB88-vdW": -3.13, "RPBE": -1.43}, {"member": "Al*, 16 in the cell, or 14.3 a nm²", "note": "Its own record lists doubts.", "rev-vdW-DF2": -3.6, "r²SCAN+rVV10": -4.26, "optB88-vdW": -3.76, "RPBE": -1.95}, {"member": "Zn*, 16 in the cell, or 14.3 a nm²", "note": "Its own record lists doubts.", "rev-vdW-DF2": -0.38, "r²SCAN+rVV10": -1.01, "optB88-vdW": -0.54, "RPBE": 1.12}]}]}